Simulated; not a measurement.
{"formula": "CuGaTeS", "space_group": "Cc", "property": "Raman spectrum", "method": {"name": "harmonic modes at Γ, from force constants, Born charges and Raman tensors by perturbation theory in r²SCAN, with Placzek's formula for a powder's areas at 532 nm and 300 K, off resonance", "program": "The DFT code, with our own scripts for the modes, their symmetries and their areas", "known_error": "In our tests on 40 insulators, half of 110 measured Raman lines were met within 1.4%, and nine in ten within 7%; the line of largest area was the one that is measured strongest in 8 of 10 crystals (whose spectra we took from memory), and no efficiency was set against a measured one."}, "notes": ["Strongest means of largest area. Widths aren't calculated, and a narrow line may stand taller.", "Only a few kinds of bond are examined in naming a mode's motion, so it may also stretch others.", "Copper's filled 3d levels lie too high in r²SCAN, which often makes the gap far too narrow, so the electrons' response may be several times too large.", "Stability away from Γ wasn't calculated.", "The values leave out spin–orbit coupling.", "The remaining notes are on the crystal's structure and ground state.", "r²SCAN puts Cu's and Ag's filled d levels too high, so such a compound's gap is typically 0.6 to 1.1 eV too narrow, and can close."], "caution": "Some of these results are doubtful; see the notes after them.", "structure": {"cell": {"a": 8.021, "b": 8.025, "c": 6.854, "beta": 124.91}, "sites": [["Cu", "4a", 0, 0.1517, 0], ["Ga", "4a", 0.0433, 0.3916, 0.4996], ["Te", "4a", 0.1456, 0.1189, 0.7502], ["S", "4a", 0.1524, 0.3752, 0.2495]], "relaxed_in": "r²SCAN", "starting_structure": "a calculated one from the Open Quantum Materials Database"}, "values": {"lines_allowed_by_symmetry": 21, "strongest_line_cm-1": 189, "strongest_line_percent_of_area": 35, "strongest_line_efficiency_1e-9_per_cm_per_sr": 9000, "total_efficiency_1e-9_per_cm_per_sr": 26000, "lines": [{"frequency_cm-1": 71, "symmetry": "A″", "area_percent_of_strongest": 8, "kinetic_energy_and_motion": "Cu 47%, Te 39%"}, {"frequency_cm-1": 71, "symmetry": "A′", "area_percent_of_strongest": 2, "kinetic_energy_and_motion": "Cu 46%, Te 37%"}, {"frequency_cm-1": 90, "symmetry": "A″", "area_percent_of_strongest": 2, "kinetic_energy_and_motion": "Te 39%, Ga 31%, Cu 27%"}, {"frequency_cm-1": 91, "symmetry": "A′", "area_percent_of_strongest": 7, "kinetic_energy_and_motion": "Cu 55%, Te 20%, Ga 17%"}, {"frequency_cm-1": 98, "symmetry": "A′", "area_percent_of_strongest": 1, "kinetic_energy_and_motion": "Ga 61%"}, {"frequency_cm-1": 103, "symmetry": "A″", "area_percent_of_strongest": 8, "kinetic_energy_and_motion": "Cu 50%, Ga 25%, Te 16%"}, {"frequency_cm-1": 140, "symmetry": "A″", "area_percent_of_strongest": "<1", "kinetic_energy_and_motion": "Cu 71%, Te 21%"}, {"frequency_cm-1": 142, "symmetry": "A′", "area_percent_of_strongest": 7, "kinetic_energy_and_motion": "Cu 71%, Te 23%"}, {"frequency_cm-1": 159, "symmetry": "A″", "area_percent_of_strongest": 10, "kinetic_energy_and_motion": "Te 60%, Cu 38%"}, {"frequency_cm-1": 160, "symmetry": "A′", "area_percent_of_strongest": 9, "kinetic_energy_and_motion": "Cu 50%, Te 47%"}, {"frequency_cm-1": 182, "symmetry": "A″", "area_percent_of_strongest": 4, "kinetic_energy_and_motion": "Ga 48%, Cu 39%"}, {"frequency_cm-1": 189, "symmetry": "A′", "area_percent_of_strongest": 100, "kinetic_energy_and_motion": "Ga 51%, Te 34%"}, {"frequency_cm-1": 190, "symmetry": "A″", "area_percent_of_strongest": 30, "kinetic_energy_and_motion": "Te 48%, Ga 44%"}, {"frequency_cm-1": 206, "symmetry": "A′", "area_percent_of_strongest": 2, "kinetic_energy_and_motion": "Ga 60%, Te 39%"}, {"frequency_cm-1": 215, "symmetry": "A″", "area_percent_of_strongest": "<1", "kinetic_energy_and_motion": "Ga 73%, Te 27%"}, {"frequency_cm-1": 269, "symmetry": "A″", "area_percent_of_strongest": 12, "kinetic_energy_and_motion": "S 91%; stretches Cu–S"}, {"frequency_cm-1": 269, "symmetry": "A′", "area_percent_of_strongest": 27, "kinetic_energy_and_motion": "S 79%, Cu 18%; stretches Cu–S"}, {"frequency_cm-1": 292, "symmetry": "A′", "area_percent_of_strongest": 37, "kinetic_energy_and_motion": "S 79%, Ga 20%; stretches Ga–S and Cu–S"}, {"frequency_cm-1": 309, "symmetry": "A″", "area_percent_of_strongest": 9, "kinetic_energy_and_motion": "S 90%; stretches Ga–S"}, {"frequency_cm-1": 318, "symmetry": "A″", "area_percent_of_strongest": 5, "kinetic_energy_and_motion": "S 76%, Ga 22%; stretches Ga–S"}, {"frequency_cm-1": 320, "symmetry": "A′", "area_percent_of_strongest": 2, "kinetic_energy_and_motion": "S 79%, Ga 20%; stretches Ga–S"}], "optical_modes_by_where_symmetry_allows_them": {"Raman and infrared": "10A′ + 11A″"}, "mean_electronic_permittivity": 9.73}, "ground_state": {"method": "r²SCAN", "program": "dft", "energy_above_hull_meV_per_atom": 40, "magnetic_order": "none"}, "notes_on_the_results": {"notes": ["A spectrum might not resolve the strongest and the line at 189.5 cm⁻¹. As one line, they would have an efficiency of 11740 × 10⁻⁹ per cm and steradian, but only vibrations that symmetry makes equal count as one line here.", "In the vibration at 189 cm⁻¹, with the largest move of an atom taken as 0.1 Å, the first-order changes of length include +0.04 to +0.06 Å for Cu–S (2.29 to 2.30 Å long), +0.03 Å for Cu–Te (2.58 to 2.59 Å long) and −0.11 to −0.09 Å for Ga–Te (2.61 to 2.62 Å long).", "With a least direct gap of only 0.92 eV in r²SCAN, the Raman strengths are rough, and in our test a gap of 1.2 eV gave ZnO the wrong strongest line. They grow fast as a gap narrows, so any error in the gap shows in them, and a laser of 2.33 eV that is near the real gap, or above it, gives other strengths, by resonance.", "Polar modes are given at their transverse frequencies, with only the Raman area that is scattered within about 15 cm⁻¹ of those. Their longitudinal and oblique waves scatter at other frequencies, up to 346 cm⁻¹, and are left out of the lines, the total and the shares."]}, "run_times": {"this_property": ["r²SCAN DFPT Γ-point phonons, permittivity and Born charges with their ground state (8 atoms, 128 k-points, further k-points of its own for the field's response): 3.0 min on 16 vCPUs (AMD EPYC).", "r²SCAN DFPT Raman tensors and χ⁽²⁾ with their ground state (8 atoms, 4×4×4 k-mesh, 384-point k-mesh for the density and further k-points of its own for the field's response): 13 min on 16 vCPUs (AMD EPYC).", "Together these used 4.2 vCPU-hours."]}}